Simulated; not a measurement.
{"formula": "Sr2NiPd4Ge3", "space_group": "P-4m2", "property": "magnetic moments under pressure", "method": {"name": "r²SCAN, from cells of slightly less and more volume with the shape and atoms relaxed, at 0 K", "program": "dft", "known_error": "In our tests of r²SCAN on three strongly magnetic metals, the net moment's fall with pressure was within 12% of the measured one in two of them, but three times too small in YFe₂, and in 29 crystals whose d ln m/d ln V was 1 or more, another meta-GGA found no magnetic order in half, and typically differed by a factor of two in the rest."}, "notes": ["The remaining notes are on the crystal's structure and ground state.", "r²SCAN can give a metal moments that are too large, or that the real one lacks, and can choose the wrong order."], "caution": "Some of these results are doubtful; see the notes after them.", "values": {"log_moment_slope_with_log_volume": 4.44, "hydrostatic_bulk_modulus_GPa": 94.1}, "structure": {"cell": {"a": 4.342, "c": 10.202}, "sites": [["Sr", "2g", 0, 0.5, 0.243], ["Ni", "1a", 0, 0, 0], ["Pd", "1c", 0.5, 0.5, 0.5], ["Pd", "1d", 0, 0, 0.5], ["Pd", "2g", 0, 0.5, 0.8735], ["Ge", "1b", 0.5, 0.5, 0], ["Ge", "2g", 0, 0.5, 0.6269]], "relaxed_in": "r²SCAN", "starting_structure": "a calculated one from the Alexandria database"}, "ground_state": {"method": "r²SCAN", "program": "dft", "energy_above_hull_meV_per_atom": 77, "magnetic_order": "antiferromagnetic"}, "notes_on_the_results": {"notes": ["With 2% less and more volume (steps of 0.02 in ln V), and the shape and atoms relaxed, in the same magnetic order, the pressure changes by +1.97 and −1.79 GPa, which is a bulk modulus of 94.1 GPa. Each 1% of volume changes a by 0.44% and c by 0.12%.", "The integral of the spin density's size, which is 0.09 μB per atom, changes by −10.13% when squeezed and by +7.63% when stretched, so d ln m/d ln V is 4.44.", "Its elastic constants didn't settle whether the structure is mechanically stable, and these results are for it with its symmetry kept.", "The remaining notes are on the crystal's structure and ground state.", "In its magnetic order, a distortion shifts atoms by up to 0.02 Å, which is averaged out in the structure that is given."]}, "run_times": {"this_property": ["r²SCAN relaxation in a fixed cell, 8 runs (20 atoms, 240 k-points, spin-polarised): from 73 s (2 steps) to 5.2 min (4 steps) on 16 vCPUs, summing to 21 min."]}}